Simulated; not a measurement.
{"formula": "InCr5Se8", "space_group": "Cm", "property": "magnetic ordering temperature, exchange couplings and magnons", "method": {"name": "r²SCAN fit to collinear orders' energies, with a classical Monte Carlo", "program": "The DFT code and UppASD 6.0.2", "known_error": "On insulators in our tests, it came within a quarter of the measured ordering temperature for 8 of 17, and was mostly too high."}, "notes": ["The couplings are from the energies of collinear orders, with the relaxed crystal held. 23 runs were made, in cells of up to 28 atoms. The k-meshes have 36 to 80 points.", "The Curie–Weiss temperature is much rougher than an ordering temperature, and can have the wrong sign where couplings compete.", "A coupling's neighbours are the number of such pairs that an atom of its first site has, on average.", "The model lacks the coupling between spins two steps apart along a row of neighbours that repeats every 3.66 Å. Where other fits of ours had such a coupling, it made 23 of 149 otherwise stable orders unstable, so a spiral isn't ruled out for the crystal.", "With the same couplings, quantum spins S would have mean-field and Curie–Weiss temperatures (S + 1)/S times as large as these classical ones.", "For Cr, Mn, Fe and Ni, r²SCAN's couplings are about 1.2 to 2.2 times too strong (judging by Alaei et al., arXiv:2504.15764). Classical spins order too low, which partly hides that in the temperature.", "An element's sites are numbered as they come in the structure.", "The remaining notes are on the crystal's structure and ground state.", "r²SCAN can choose the wrong magnetic order, or give one to a crystal that really has none."], "caution": "The crystal's structure or ground state is in some doubt; see the notes after the results.", "structure": {"cell": {"a": 19.065, "b": 3.656, "c": 9.079, "beta": 105.31}, "sites": [["In", "2a", 0, 0, 0], ["Cr", "2a", 0.1276, 0, 0.4666], ["Cr", "2a", 0.1737, 0, 0.8247], ["Cr", "2a", 0.4682, 0, 0.4909], ["Cr", "2a", 0.7649, 0, 0.1588], ["Cr", "2a", 0.8127, 0, 0.5198], ["Se", "2a", 0.045, 0, 0.6417], ["Se", "2a", 0.2318, 0, 0.3382], ["Se", "2a", 0.2973, 0, 0.0021], ["Se", "2a", 0.3867, 0, 0.6706], ["Se", "2a", 0.5531, 0, 0.314], ["Se", "2a", 0.6394, 0, 0.9819], ["Se", "2a", 0.7078, 0, 0.6492], ["Se", "2a", 0.8924, 0, 0.3397]], "relaxed_in": "r²SCAN", "starting_structure": "a guess, made by putting other elements into another crystal's structure, and relaxing or resizing it with learned potentials"}, "values": {"curie_temperature_K": 159, "mean_field_temperature_K": 273, "curie_weiss_temperature_K": 248, "model_keeps_the_order": true, "magnon_bandwidth_meV": 82, "spin_wave_stiffness_meV_Å2": 84, "exchange_stiffness_pJ_per_m": 1.6, "mean_spins_with_what_they_induce_μB": {"Cr1": 3.0, "Cr2": 3.0, "Cr3": 3.0, "Cr4": 3.0, "Cr5": 3.0}, "chief_couplings": [{"pair": "Cr1–Cr2", "distance_Å": 3.14, "neighbours": 1, "J_meV": -3.9}, {"pair": "Cr1–Cr2", "distance_Å": 4.82, "neighbours": 2, "J_meV": 1.8}, {"pair": "Cr4–Cr5", "distance_Å": 3.16, "neighbours": 1, "J_meV": 3.5}, {"pair": "Cr4–Cr5", "distance_Å": 4.83, "neighbours": 2, "J_meV": 1.7}, {"pair": "Cr3–Cr5", "distance_Å": 3.55, "neighbours": 2, "J_meV": 10.9}, {"pair": "Cr2–Cr4", "distance_Å": 3.57, "neighbours": 2, "J_meV": 18.4}, {"pair": "Cr1–Cr3", "distance_Å": 3.6, "neighbours": 2, "J_meV": 8.7}, {"pair": "Cr1–Cr1", "distance_Å": 3.66, "neighbours": 2, "J_meV": 10.6}, {"pair": "Cr2–Cr2", "distance_Å": 3.66, "neighbours": 2, "J_meV": 9.5}, {"pair": "Cr3–Cr3", "distance_Å": 3.66, "neighbours": 2, "J_meV": 1.7}, {"pair": "Cr4–Cr4", "distance_Å": 3.66, "neighbours": 2, "J_meV": 16.7}, {"pair": "Cr5–Cr5", "distance_Å": 3.66, "neighbours": 2, "J_meV": 13.4}, {"pair": "Cr1–Cr5", "distance_Å": 3.89, "neighbours": 2, "J_meV": 0.9}, {"pair": "Cr3–Cr4", "distance_Å": 4.61, "neighbours": 2, "J_meV": 1.6}, {"pair": "Cr2–Cr3", "distance_Å": 4.65, "neighbours": 2, "J_meV": 1.3}, {"pair": "Cr1–Cr4", "distance_Å": 4.68, "neighbours": 2, "J_meV": 4.4}, {"pair": "Cr2–Cr5", "distance_Å": 4.68, "neighbours": 2, "J_meV": 4.6}]}, "ground_state": {"method": "r²SCAN", "program": "dft", "energy_above_hull_meV_per_atom": 15, "magnetic_order": "ferromagnetic"}, "notes_on_the_results": {"notes": ["They are fitted to E = −Σ J e·e over pairs of unit vectors, so a positive J favours parallel spins. There are 17 couplings, out to 4.8 Å, which take in those of longer bonds. The fit misses the energies by 0.15 meV per spin, where those energies span 44 meV per spin.", "All of one atom's couplings add up to: Cr1 +48.9, Cr2 +67.4, Cr3 +48.3, Cr4 +89.1, Cr5 +66.6 meV.", "In the model this order is stable against every small turn, so no spiral, canting or other order lies lower.", "The magnons are from linear spin-wave theory without anisotropy. Their stiffness is the geometric mean of three principal values that run from 44 to 150 meV Å².", "The remaining notes are on the crystal's structure and ground state.", "The gap depends on the magnetic order: on the k-points of the final runs in r²SCAN, an order with opposed spins at +3.2 meV per Cr has a gap about 0.4 eV wider than the given order's.", "Without a U, the gap in r²SCAN of a compound with moments on an open d shell can be several times too narrow."]}, "run_times": {"this_property": ["r²SCAN single point, 23 runs (spin-polarised): from 19 s (14 atoms, 80 k-points) to 65 s (28 atoms, 36 k-points) on 16 vCPUs (AMD EPYC), summing to 14 min.", "UppASD, classical Heisenberg Monte Carlo temperature scan with the model's ground state and spin waves (5 spins and 27 couplings per cell, supercells of some thousands of spins): 16 s on 16 vCPUs (Intel Xeon).", "Together these used 3.7 vCPU-hours."]}}